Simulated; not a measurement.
{"material": "amorphous SiO₂/largely crystalline HfO₂ with an oxide layer of 50% Sn and 50% W, at 10.9×10¹⁴ cations/cm²", "family": "thinner and thicker dipole layers between amorphous silica and largely crystalline hafnia", "design": {"dopant": "W", "codopant": "Sn", "share": 50, "cations": 12}, "added_cations_1e14_per_cm2": {"Sn": 5.44, "W": 5.44}, "method": "Learned potentials made this structure. NEP89 quenched the two films, and PET-MAD relaxed them, and then, with every mass set to 25 u, melted the middle of the stack at 5000 K, held it at 3200 K for 4.5 ps, cooled it to 1400 K in 9 ps and then to 100 K, and relaxed it. r²SCAN at 500 eV (PAW, Γ point, dipole correction) then relaxed it for up to 12 steps, towards 0.12 eV/Å. Atoms tagged 0 stayed where the potentials put them, and those tagged 2 moved as one body. The undoped stacks' and crystalline oxides' values were calculated beforehand in the DFT code, with the same PAW files. A threshold shift is the vacuum step of a blank, which is the same stack with a layer of HfO₂, less this stack's. The blank's layer has as many cations as this one. What HSE06 adds to the blank is taken from a blank with eight. No cell was tested for whether bonds still join the silica to the hafnia.", "check_against_measurements": "At this dose the method failed its check. With La, Al and Y, mean shifts from the blank were 0.37 V off, where predicting no shift gives 0.29, though the three came out in the measured order. From the stack with no layer, which wasn't the check's zero, they were 0.20 V off. The measured values were interpolated or scaled from other doses, and the other elements and quantities are unchecked at this one. No measured shift was compared for Sn. No measured shift was compared for W.", "limits": "There is no silicon channel, gate metal or fixed charge, and the layer was put at the interface by hand. The potentials have no explicit long-range electrostatics. PET-MAD's energies favour large dipoles more than r²SCAN's do, so it probably exaggerates differences between layers. The slab's free faces can set its gap. The melt's height is fixed by an assumed volume for each oxide, which the added thickness mostly repeats.", "note": "This is one small glass. Its step scatters from glass to glass by 0.6 to 1.2 V, depending on the layer, so only the mean of many is a prediction. A state's shares are as the DFT code divides it among the atoms, and another division would give other shares.", "zero_of_the_shifts": "The blank only adds HfO₂ to HfO₂, which should shift nothing, yet its vacuum step lies 0.41 ± 0.05 V from that of the stack with no layer, for an unknown cause. So the zero of these shifts is unsure by about that much, and those from the blank were mostly more negative than the measured ones.", "threshold_shift_of_all_cells_V": {"mean": -0.424, "standard_error": 0.084, "cells": 115, "mean_from_the_stack_with_no_layer": -0.031}, "r2SCAN": {"vacuum_step_hafnia_less_silica_eV": -3.65, "slab_gap_eV": 0.624, "highest_filled_state_shares": {"O": 0.96, "Si": 0.04, "Hf": 0.0, "Sn": 0.0, "W": 0.0}, "lowest_empty_state_shares": {"O": 0.41, "Si": 0.01, "Hf": 0.05, "Sn": 0.04, "W": 0.5}, "threshold_shift_V": 1.667, "largest_force_left_eV_per_angstrom": 0.195, "dopants": {"Sn": {"effective_coordination_number": 4.83, "oxygen_bond_angstrom": 2.069, "share_of_its_oxygens_on_Si": 0.26, "share_of_its_oxygens_on_Hf": 0.52}, "W": {"effective_coordination_number": 4.21, "oxygen_bond_angstrom": 1.807, "share_of_its_oxygens_on_Si": 0.16, "share_of_its_oxygens_on_Hf": 0.32}}, "Si_O_Si_bridges": 42, "oxygens_on_one_Si": 13, "O_O_bonds": 1}, "structure_from_the_learned_potentials": {"cell_angstrom": [10.5, 10.5, 32.0], "elements": "O Si O O O O O O O O O O O Si Si Si O O Si Si O O O O Si Si O Si Si O Si O Si O O O O Si O Si Si O O O Si O O O O O Si O O O O O O O Si O Si O Si O O Si Si Si Si O O O Hf O O Hf Hf O O O O O O O O O O O O Hf O O O Hf O Hf O O O O O O Hf O Hf O O Hf Hf Hf O O Hf O O O Hf Hf O O O O Hf O Hf Hf O Hf O Hf O Hf O O Hf Hf O O O Hf O O O Hf O O O O O O O O Sn O O O Sn W Sn O O O O Sn W O O O Sn O O O W O O W Sn W W O O O O O O O", "tags": "011001110001000011001101111100011001001110000010100101100001111000110011111211222221112122211112112122211122112122221122112121221122211222111212111111111111111111111111111111111111111111", "positions_angstrom": [[9.02, 7.674, 6.157], [0.273, 0.099, 12.29], [1.463, 8.154, 8.87], [6.569, 7.898, 8.767], [5.704, 0.952, 7.808], [10.467, 5.254, 15.13], [6.778, 6.785, 12.515], [2.719, 1.698, 9.823], [7.184, 9.766, 6.219], [5.627, 4.313, 5.591], [6.888, 3.154, 7.475], [0.646, 4.563, 12.479], [9.786, 10.264, 6.116], [10.114, 6.482, 6.495], [3.222, 9.884, 6.437], [6.782, 3.162, 5.847], [0.343, 9.091, 11.637], [3.556, 8.326, 13.954], [4.653, 4.762, 6.856], [9.652, 3.538, 6.131], [5.481, 6.122, 10.365], [2.774, 7.883, 11.56], [3.261, 10.345, 7.989], [5.725, 2.683, 9.879], [5.652, 5.788, 11.927], [1.428, 8.286, 10.633], [2.017, 9.872, 10.254], [8.226, 7.391, 12.11], [9.175, 4.836, 8.753], [6.327, 1.685, 5.357], [5.993, 0.391, 6.284], [6.017, 9.542, 13.07], [2.827, 1.551, 11.436], [0.166, 2.249, 5.99], [3.303, 5.57, 6.432], [9.266, 6.212, 12.368], [5.41, 5.811, 7.822], [2.508, 6.942, 6.849], [6.262, 1.637, 12.267], [2.748, 3.375, 15.907], [7.72, 8.823, 9.457], [2.224, 7.022, 8.441], [3.272, 8.268, 6.356], [9.987, 6.098, 8.087], [8.67, 9.215, 6.647], [1.891, 0.118, 5.816], [7.13, 10.068, 10.288], [4.352, 3.371, 7.693], [2.037, 3.78, 14.529], [10.084, 5.055, 5.685], [0.534, 0.724, 6.519], [9.816, 4.568, 10.22], [1.067, 7.062, 6.137], [1.382, 1.31, 12.1], [5.998, 4.226, 12.045], [8.748, 9.251, 8.269], [8.274, 3.358, 5.275], [9.363, 3.619, 7.714], [5.638, 2.512, 8.282], [1.914, 6.382, 13.796], [5.475, 2.803, 11.492], [4.286, 6.071, 12.749], [10.396, 5.538, 11.397], [4.597, 10.316, 5.717], [0.81, 0.624, 8.149], [6.348, 6.304, 9.022], [1.084, 4.974, 13.973], [3.066, 7.103, 12.919], [2.168, 0.381, 9.038], [7.698, 5.417, 9.017], [2.253, 2.019, 16.652], [0.772, 6.721, 10.798], [0.444, 7.473, 21.525], [8.913, 7.667, 17.707], [7.107, 8.923, 23.049], [2.021, 0.788, 26.292], [1.979, 10.363, 22.517], [0.932, 3.042, 18.712], [3.77, 7.187, 26.724], [3.77, 9.994, 26.664], [7.268, 9.996, 26.672], [7.271, 1.937, 26.722], [3.77, 4.745, 26.669], [7.583, 0.638, 21.925], [8.25, 3.493, 13.864], [8.681, 3.231, 20.863], [9.01, 4.791, 24.716], [10.442, 5.636, 21.948], [9.019, 7.512, 24.908], [9.019, 0.79, 26.294], [5.518, 10.039, 24.71], [2.348, 4.175, 20.622], [0.315, 3.456, 23.107], [3.808, 2.494, 21.075], [0.19, 0.659, 22.292], [2.02, 6.039, 26.296], [6.987, 2.381, 16.268], [7.638, 5.828, 22.358], [9.009, 10.04, 24.71], [5.467, 8.168, 17.422], [7.268, 4.747, 26.678], [5.519, 4.791, 24.715], [5.521, 0.79, 26.296], [8.491, 0.629, 19.087], [5.776, 4.809, 22.695], [3.837, 8.986, 22.99], [3.77, 1.935, 26.722], [0.271, 3.376, 25.196], [1.626, 5.186, 18.712], [1.87, 8.613, 18.802], [2.018, 4.787, 24.714], [3.691, 9.428, 19.02], [3.772, 8.625, 25.193], [2.021, 2.26, 24.905], [5.52, 7.512, 24.911], [2.017, 10.036, 24.709], [5.549, 10.368, 22.464], [7.16, 7.545, 21.354], [0.268, 9.994, 26.662], [0.271, 7.187, 26.722], [5.351, 6.682, 22.152], [5.498, 1.321, 20.871], [0.271, 8.624, 25.192], [10.386, 9.159, 19.268], [7.27, 3.38, 25.199], [9.099, 10.035, 22.623], [7.272, 7.188, 26.725], [3.771, 3.376, 25.196], [9.064, 8.332, 21.425], [8.998, 4.248, 22.467], [0.272, 1.936, 26.721], [9.019, 6.041, 26.299], [5.522, 2.262, 24.91], [5.231, 4.045, 20.939], [5.582, 5.292, 19.388], [5.521, 6.04, 26.3], [9.02, 2.264, 24.908], [0.269, 4.745, 26.667], [5.147, 4.963, 17.522], [1.838, 4.671, 22.51], [2.072, 8.911, 20.979], [2.02, 7.51, 24.907], [3.824, 2.441, 18.746], [7.27, 8.629, 25.196], [7.279, 8.951, 19.337], [4.327, 3.15, 15.699], [9.832, 2.333, 15.815], [2.323, 7.147, 17.563], [3.995, 6.549, 19.739], [2.282, 6.614, 22.304], [8.055, 0.525, 14.236], [3.702, 1.011, 22.576], [3.769, 7.655, 21.425], [9.066, 10.044, 16.671], [8.417, 8.791, 12.951], [10.368, 5.418, 17.843], [9.299, 9.459, 14.701], [2.058, 1.702, 18.505], [7.402, 1.899, 20.216], [8.381, 7.81, 10.555], [0.44, 8.787, 23.111], [2.287, 1.276, 20.386], [3.861, 2.738, 11.84], [3.962, 6.398, 16.332], [8.303, 2.251, 15.034], [0.362, 10.285, 13.914], [3.675, 0.245, 12.053], [9.384, 0.797, 11.843], [5.418, 2.873, 17.318], [5.756, 0.422, 17.98], [7.94, 5.381, 16.353], [5.418, 8.968, 20.868], [8.875, 9.415, 18.361], [7.188, 3.428, 23.132], [1.495, 0.043, 18.073], [9.436, 6.169, 16.429], [7.555, 0.151, 12.128], [4.361, 9.924, 13.508], [5.476, 9.353, 18.693], [6.551, 3.231, 18.922], [9.455, 7.602, 15.237], [2.527, 4.616, 16.984], [3.727, 3.741, 22.951], [1.097, 6.878, 19.736], [7.079, 6.404, 19.749], [4.357, 0.386, 14.913]]}, "structure_after_r2SCAN": {"cell_angstrom": [10.5, 10.5, 32.0], "elements": "O Si O O O O O O O O O O O Si Si Si O O Si Si O O O O Si Si O Si Si O Si O Si O O O O Si O Si Si O O O Si O O O O O Si O O O O O O O Si O Si O Si O O Si Si Si Si O O O Hf O O Hf Hf O O O O O O O O O O O O Hf O O O Hf O Hf O O O O O O Hf O Hf O O Hf Hf Hf O O Hf O O O Hf Hf O O O O Hf O Hf Hf O Hf O Hf O Hf O O Hf Hf O O O Hf O O O Hf O O O O O O O O Sn O O O Sn W Sn O O O O Sn W O O O Sn O O O W O O W Sn W W O O O O O O O", "tags": "011001110001000011001101111100011001001110000010100101100001111000110011111211222221112122211112112122211122112122221122112121221122211222111212111111111111111111111111111111111111111111", "positions_angstrom": [[9.02, 7.674, 6.157], [0.63, 0.05, 12.296], [1.735, 8.258, 8.957], [6.569, 7.898, 8.767], [5.704, 0.952, 7.808], [10.693, 5.217, 14.998], [6.918, 6.78, 12.529], [2.832, 1.668, 9.81], [7.184, 9.766, 6.219], [5.627, 4.313, 5.591], [6.888, 3.154, 7.475], [0.836, 4.562, 12.348], [9.786, 10.264, 6.116], [10.114, 6.482, 6.495], [3.222, 9.884, 6.437], [6.782, 3.162, 5.847], [0.738, 8.915, 12.03], [3.731, 8.35, 13.825], [4.653, 4.762, 6.856], [9.652, 3.538, 6.131], [5.538, 6.12, 10.396], [3.0, 7.803, 11.404], [3.261, 10.345, 7.989], [5.824, 2.693, 9.869], [5.808, 5.77, 11.932], [1.552, 8.265, 10.67], [1.746, 9.983, 10.313], [8.368, 7.371, 12.117], [9.175, 4.836, 8.753], [6.327, 1.685, 5.357], [5.993, 0.391, 6.284], [6.26, 9.594, 13.072], [3.065, 1.544, 11.402], [0.166, 2.249, 5.99], [3.303, 5.57, 6.432], [9.409, 6.19, 12.369], [5.41, 5.811, 7.822], [2.508, 6.942, 6.849], [6.573, 1.672, 12.229], [2.979, 3.348, 15.724], [7.744, 8.803, 9.456], [2.224, 7.022, 8.441], [3.272, 8.268, 6.356], [9.987, 6.098, 8.087], [8.67, 9.215, 6.647], [1.891, 0.118, 5.816], [7.204, 10.055, 10.318], [4.352, 3.371, 7.693], [2.262, 3.759, 14.359], [10.084, 5.055, 5.685], [0.534, 0.724, 6.519], [9.84, 4.57, 10.21], [1.067, 7.062, 6.137], [1.705, 1.315, 12.219], [6.209, 4.224, 12.052], [8.748, 9.251, 8.269], [8.274, 3.358, 5.275], [9.363, 3.619, 7.714], [5.638, 2.512, 8.282], [2.106, 6.383, 13.71], [5.703, 2.799, 11.483], [4.452, 6.037, 12.774], [10.495, 5.537, 11.333], [4.597, 10.316, 5.717], [0.81, 0.624, 8.149], [6.348, 6.304, 9.022], [1.308, 4.959, 13.821], [3.251, 7.106, 12.814], [2.168, 0.381, 9.038], [7.698, 5.417, 9.017], [2.463, 2.02, 16.507], [0.832, 6.743, 10.734], [0.62, 7.561, 21.236], [9.192, 7.709, 17.668], [7.288, 8.961, 22.857], [2.218, 0.836, 26.088], [2.199, 10.406, 22.277], [1.174, 3.082, 18.566], [3.967, 7.235, 26.52], [3.967, 10.042, 26.46], [7.466, 10.044, 26.468], [7.468, 1.985, 26.518], [3.967, 4.792, 26.466], [7.774, 0.699, 21.788], [8.704, 3.462, 13.647], [8.874, 3.301, 20.685], [9.207, 4.839, 24.512], [10.638, 5.72, 21.703], [9.216, 7.56, 24.704], [9.216, 0.838, 26.09], [5.716, 10.087, 24.507], [2.59, 4.205, 20.456], [0.507, 3.541, 22.91], [4.018, 2.518, 20.89], [0.394, 0.694, 22.115], [2.217, 6.087, 26.092], [7.268, 2.607, 16.046], [7.817, 5.888, 22.157], [9.206, 10.088, 24.506], [5.764, 8.405, 17.141], [7.465, 4.795, 26.474], [5.716, 4.839, 24.511], [5.718, 0.837, 26.092], [8.793, 0.667, 19.036], [5.972, 4.852, 22.496], [4.026, 9.013, 22.789], [3.967, 1.983, 26.518], [0.468, 3.423, 24.992], [1.957, 5.229, 18.54], [2.114, 8.65, 18.566], [2.215, 4.834, 24.51], [3.927, 9.497, 18.75], [3.969, 8.673, 24.989], [2.218, 2.308, 24.701], [5.717, 7.56, 24.707], [2.214, 10.083, 24.505], [5.743, 10.391, 22.259], [7.325, 7.592, 21.152], [0.465, 10.042, 26.458], [0.468, 7.235, 26.518], [5.526, 6.726, 21.986], [5.708, 1.314, 20.652], [0.468, 8.672, 24.988], [10.658, 9.139, 19.27], [7.467, 3.428, 24.995], [9.305, 10.074, 22.42], [7.469, 7.236, 26.521], [3.968, 3.424, 24.992], [9.214, 8.359, 21.25], [9.207, 4.343, 22.263], [0.469, 1.984, 26.517], [9.216, 6.089, 26.095], [5.72, 2.31, 24.706], [5.469, 4.047, 20.758], [5.824, 5.261, 19.175], [5.718, 6.088, 26.096], [9.217, 2.312, 24.704], [0.466, 4.793, 26.463], [5.381, 4.942, 17.318], [2.036, 4.748, 22.305], [2.336, 8.952, 20.747], [2.217, 7.557, 24.703], [4.018, 2.467, 18.602], [7.467, 8.677, 24.992], [7.468, 9.068, 19.148], [4.555, 3.104, 15.538], [10.12, 2.395, 15.769], [2.603, 7.155, 17.358], [4.196, 6.477, 19.547], [2.459, 6.68, 22.1], [8.344, 0.553, 14.178], [3.926, 1.046, 22.41], [3.962, 7.666, 21.203], [9.323, 10.076, 16.612], [8.608, 8.724, 13.026], [10.661, 5.443, 17.718], [9.614, 9.484, 14.616], [2.253, 1.717, 18.342], [7.63, 1.936, 20.052], [8.465, 7.829, 10.57], [0.644, 8.818, 22.883], [2.499, 1.28, 20.246], [4.101, 2.694, 11.866], [4.191, 6.332, 16.079], [8.642, 2.3, 14.897], [0.612, 10.48, 13.974], [3.942, 0.163, 11.819], [9.709, 0.608, 11.723], [5.663, 2.817, 17.136], [5.974, 0.622, 17.732], [8.203, 5.627, 16.143], [5.587, 8.991, 20.652], [9.16, 9.434, 18.281], [7.399, 3.496, 22.942], [1.626, 0.068, 17.915], [9.789, 6.217, 16.291], [7.828, 0.155, 12.079], [4.564, 9.932, 13.356], [5.72, 9.523, 18.444], [6.78, 3.241, 18.745], [10.159, 7.741, 15.314], [2.783, 4.624, 16.774], [3.929, 3.79, 22.765], [1.41, 6.904, 19.53], [7.235, 6.479, 19.538], [4.438, 0.456, 14.712]]}, "run_times": ["melt and quench of 2 cells with the learned potential PET-MAD, 64 runs (186 atoms): 2,515 to 9,291 s each on 4 vCPUs (AMD EPYC, Intel Xeon).", "r²SCAN relaxation, 127 runs (186 atoms): 167 to 864 s each on 16 vCPUs (AMD EPYC, Intel Xeon).", "HSE06 single point, 4 runs (186 atoms): 613 to 890 s each on 16 vCPUs (AMD EPYC)."]}